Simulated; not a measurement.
{"formula": "Ti4VIn3", "space_group": "P4/mmm", "property": "surface energy and work function", "of": {"face": "(2 0 3)", "terminations": ["In (out of TiIn), with Ti (out of TiIn) at 0.61 Å, Ti at 0.90 Å, V at 1.04 Å and TiIn at 1.50 Å beneath it as cut", "Ti, with In (out of TiIn) at 0.60 Å, In at 0.90 Å, Ti (out of TiIn) at 1.21 Å and Ti at 1.50 Å beneath it as cut"]}, "method": {"name": "r²SCAN on a slab", "program": "dft"}, "notes": ["The cut isn't flat, but goes round some atoms.", "The cut breaks 25.0 Ti–In (2.95 to 2.97 Å), 8.3 Ti–Ti (3.16 to 3.18 Å), 8.3 Ti–V (2.65 Å), 6.2 In–In (3.16 Å) and 2.1 V–V (3.16 Å) bonds per nm², for the two new faces together.", "The slab's two sides differ, so its energy and stress are their means, and any pair of numbers is in the order of the terminations.", "The slab is bare and stoichiometric. A learned potential (PET-OMat) chose its cut and starting positions, from which r²SCAN relaxed it, with its middle held.", "The remaining notes are on the crystal's structure and ground state.", "r²SCAN can give a metal moments that are too large, or that the real one lacks, and can choose the wrong order."], "caution": "Some of these results are doubtful; see the notes after them.", "values": {"mean_surface_energy_J_per_m2": null, "work_function_eV": null}, "structure": {"cell": {"a": 3.151, "c": 14.565}, "sites": [["Ti", "2g", 0, 0, 0.0979], ["Ti", "2g", 0, 0, 0.3648], ["V", "1c", 0.5, 0.5, 0], ["In", "1d", 0.5, 0.5, 0.5], ["In", "2h", 0.5, 0.5, 0.2317]], "relaxed_in": "r²SCAN", "starting_structure": "a calculated one from the Alexandria database", "slab": {"atoms": 64, "thickness_A": 12.0, "surface_cell": {"a": 3.14, "b": 30.64, "gamma": 90.0}}}, "ground_state": {"method": "r²SCAN", "program": "dft", "energy_above_hull_meV_per_atom": 35, "magnetic_order": "ferrimagnetic", "kind_of_order_is_decided_in_this_method": false}, "notes_on_the_results": {"notes": ["The slab, or the cell that it's set against, may not have kept the crystal's state of spins and orbitals. So its figures are unreliable, and none is given as a value.", "The remaining notes are on the crystal's structure and ground state.", "In its magnetic order, a distortion strains the crystal by up to 0.4%, which is averaged out in the structure that is given."], "on_the_method": {"known_error": "None applies, since it gives no value."}}, "run_times": {"this_property": ["The learned potential PET-OMat, first guess at the structure, which DFT may not use (32 atoms): 10 s on 4 vCPUs (AMD EPYC).", "The learned potential PET-OMat, screening and relaxations of candidate slabs, 3 runs (at most 96 atoms): from 49 s (1 face) to 2.5 min (3 faces) on 16 vCPUs, summing to 4.5 min.", "r²SCAN relaxation in a fixed cell, 5 runs (spin-polarised, cell with vacuum): from 3.4 min (32 atoms, 72 k-points, 4 steps) to 26 min (64 atoms, 24 k-points, 9 steps) on 16 vCPUs, summing to 79 min.", "r²SCAN single point, 8 runs (spin-polarised): from 2.4 min (32 atoms, 162 k-points, cell with vacuum) to 12 min (64 atoms, 36 k-points, cell with vacuum) on 16 vCPUs, summing to 50 min.", "Together these used 36 vCPU-hours.", "These runs were for 5 cuts of its faces together."]}}